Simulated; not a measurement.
{"formula": "Cs2CaH4", "space_group": "I4/mmm", "property": "phonon spectrum", "method": {"name": "harmonic phonons by finite displacements in r²SCAN", "program": "The DFT code for the forces and phonopy 4.13 for the interpolation, with our own scripts for the force constants and sums", "known_error": "In our tests of r²SCAN on insulators without moments, the highest optical frequency at Γ, without any longitudinal shift, was typically 1.3% from the measured one (91 crystals) and the entropy at 298 K 1.2% (62), with nine in ten within about 6 and 4%, but one soft polar mode was 30% too low."}, "notes": ["The force constants are from frozen waves at 14 distinct wavevectors, on a superlattice that is at least 24 Å across.", "The LO–TO splitting is from Born charges and ε∞ found by perturbation theory with r²SCAN.", "The optical frequencies at Γ are without the shift of the longitudinal modes.", "The sums over the modes are given whether or not the crystal survives to each temperature, and leave out anharmonicity and thermal expansion.", "An instability between the calculated wavevectors could be missed, as could a weak one to a uniform strain.", "The Debye temperature is that of a Debye spectrum with the same mean frequency, and can lie far from the usual one, which rests on the sound waves.", "The dispersion's lines are in the reciprocal axes of the conventional cell, and run from Γ up to the wave that doubles the primitive cell. A point with * is interpolated, which is least sure for the lowest branches, and can make a real mode imaginary. At ζ = 0 the longitudinal modes have their shift for that direction.", "Wavevectors q are in the reciprocal axes of the conventional cell.", "The remaining notes are on the crystal's structure and ground state.", "The gap in r²SCAN is typically 20 to 30% too narrow, by our tests."], "structure": {"cell": {"a": 4.59, "c": 15.526}, "sites": [["Cs", "4e", 0, 0, 0.352], ["Ca", "2a", 0, 0, 0], ["H", "4c", 0, 0.5, 0], ["H", "4e", 0, 0, 0.1481]], "relaxed_in": "r²SCAN", "starting_structure": "a calculated one from the Materials Project"}, "values": {"has_imaginary_modes": false, "highest_frequency_cm-1": 1225, "optical_frequencies_at_gamma_cm-1": [49, 49, 70, 117, 117, 126, 439, 439, 476, 476, 503, 503, 505, 620, 821, 919, 1038, 1038], "highest_longitudinal_frequency_at_gamma_cm-1": 1104, "frequencies_at_zone_boundary_cm-1": {"q = (0, 0, 1)": [22, 22, 45, 45, 51, 61, 117, 117, 129, 452, 452, 467, 467, 500, 500, 504, 717, 909, 969, 1038, 1038], "q = (1/2, 0, 1/2)": [48, 48, 50, 51, 56, 67, 126, 142, 182, 413, 497, 511, 514, 526, 530, 688, 708, 840, 874, 1035, 1174], "q = (1/2, 1/2, 0)": [51, 51, 55, 57, 60, 63, 159, 193, 195, 375, 376, 403, 490, 511, 615, 618, 689, 816, 856, 1047, 1225]}, "dispersion_cm-1": {"(ζ, 0, 0)": {"ζ = 0": [0, 0, 0, 49, 49, 70, 117, 121, 126, 439, 462, 476, 476, 503, 505, 620, 720, 821, 919, 1038, 1104], "ζ = 1/4*": [30, 35, 49, 49, 52, 63, 122, 135, 155, 429, 465, 488, 497, 516, 530, 660, 715, 823, 897, 1037, 1144], "ζ = 1/2*": [48, 48, 49, 53, 56, 67, 126, 142, 183, 412, 499, 511, 515, 526, 530, 694, 704, 834, 878, 1035, 1174], "ζ = 3/4*": [40, 41, 46, 46, 60, 62, 121, 134, 153, 419, 475, 493, 493, 512, 535, 613, 714, 869, 898, 1037, 1136], "ζ = 1": [22, 22, 45, 45, 51, 61, 117, 117, 129, 452, 452, 467, 467, 500, 500, 504, 717, 909, 969, 1038, 1038]}, "(ζ, ζ, 0)": {"ζ = 0": [0, 0, 0, 49, 49, 70, 117, 121, 126, 439, 462, 476, 476, 503, 505, 620, 720, 821, 919, 1038, 1104], "ζ = 1/8*": [20, 25, 40, 49, 52, 65, 130, 131, 133, 444, 444, 470, 492, 495, 542, 637, 717, 822, 905, 1039, 1129], "ζ = 1/4*": [40, 40, 49, 56, 57, 63, 142, 157, 161, 417, 437, 443, 484, 538, 583, 651, 702, 821, 880, 1042, 1175], "ζ = 3/8*": [48, 49, 53, 55, 62, 64, 153, 182, 186, 399, 406, 409, 487, 536, 610, 630, 690, 818, 862, 1046, 1212], "ζ = 1/2": [51, 51, 55, 57, 60, 63, 159, 193, 195, 375, 376, 403, 490, 511, 615, 618, 689, 816, 856, 1047, 1225]}, "(0, 0, ζ)": {"ζ = 0": [0, 0, 0, 49, 49, 70, 117, 117, 139, 439, 439, 476, 476, 503, 503, 505, 726, 919, 961, 1038, 1038], "ζ = 1/4*": [8, 8, 17, 49, 49, 69, 117, 117, 138, 443, 443, 474, 474, 503, 503, 505, 725, 917, 963, 1038, 1038], "ζ = 1/2*": [15, 15, 32, 47, 47, 67, 117, 117, 135, 449, 449, 470, 470, 502, 502, 505, 721, 914, 967, 1038, 1038], "ζ = 3/4*": [20, 20, 45, 46, 46, 64, 117, 117, 131, 453, 453, 467, 467, 501, 501, 505, 718, 910, 969, 1038, 1038], "ζ = 1": [22, 22, 45, 45, 51, 61, 117, 117, 129, 452, 452, 467, 467, 500, 500, 504, 717, 909, 969, 1038, 1038]}}, "density_of_states": {"bin_width_cm-1": 100, "percent_of_modes": [29, 14, 0, 1, 17, 10, 7, 3, 9, 1, 5, 4, 1]}, "mean_frequency_cm-1": 426, "mean_frequency_by_element_cm-1": {"Cs": 54, "Ca": 166, "H": 677}, "debye_temperature_of_the_mean_frequency_K": 817, "widest_gap_cm-1": 180, "branch_groups": [{"branches": 6, "range_cm-1": [0, 70], "kinetic_energy_percent": {"Cs": 98}}, {"branches": 3, "range_cm-1": [117, 195], "kinetic_energy_percent": {"Ca": 92}}, {"branches": 8, "range_cm-1": [375, 726], "kinetic_energy_percent": {"H": 99}}, {"branches": 2, "range_cm-1": [816, 969], "kinetic_energy_percent": {"H": 99}}, {"branches": 2, "range_cm-1": [1035, 1225], "kinetic_energy_percent": {"H": 99}}], "zero_point_energy_meV_per_atom": 79.2, "vibrational_free_energy_meV_per_atom": {"50 K": 78, "100 K": 74, "200 K": 58, "298 K": 35, "600 K": -67, "1000 K": -256}, "vibrational_entropy_J_per_K_mol_atoms": {"50 K": 5.4, "100 K": 11.1, "200 K": 19.1, "298 K": 25.3, "600 K": 39.1, "1000 K": 50.9}, "isochoric_heat_capacity_J_per_K_mol_atoms": {"50 K": 6.9, "100 K": 9.6, "200 K": 13.8, "298 K": 17.2, "600 K": 22.0, "1000 K": 23.7}, "isochoric_specific_heat_at_298_K_J_per_g_K": 0.388, "mean_on_site_force_constant_N_per_m": {"Cs": 26, "Ca": 93, "H": 31}, "rms_displacement_along_one_axis_at_298_K_Å": {"Cs": 0.156, "Ca": 0.122, "H": 0.203}, "rms_displacement_along_one_axis_at_0_K_Å": {"Cs": 0.051, "Ca": 0.056, "H": 0.169}, "rms_displacement_by_axis_at_298_K_Å": {"Cs": {"c": 0.155, "perpendicular to c": 0.157}, "Ca": {"c": 0.132, "perpendicular to c": 0.117}, "H": {"c": 0.202, "perpendicular to c": 0.204}}}, "ground_state": {"method": "r²SCAN", "program": "dft", "energy_above_hull_meV_per_atom": 0, "magnetic_order": "none"}, "notes_on_the_results": {"notes": ["The zone's boundary is listed only where a wave doubles the cell. The softest mode there has 86% of its kinetic energy on Cs and 13% on Ca, and moves the atoms mostly perpendicular to c."]}, "run_times": {"this_property": ["r²SCAN single point, 41 runs: from 6 s (7 atoms, 72 k-points) to 22 s (21 atoms, 24 k-points) on 4 vCPUs (AMD EPYC), summing to 12 min.", "r²SCAN single point, 46 runs (42 atoms, 12 k-points): 10 to 16 s each on 16 vCPUs (AMD EPYC), summing to 9.9 min.", "r²SCAN DFPT permittivity and Born charges with their ground state (7 atoms, 75 k-points, further k-points of its own for the field's response): 12 s on 4 vCPUs (AMD EPYC).", "phonopy, phonon spectrum and thermal properties from given force constants (7 atoms): 3 s on 4 vCPUs (AMD EPYC).", "phonopy, phonon density of states from given force constants (7 atoms): 3 s on 4 vCPUs (AMD EPYC).", "phonopy, phonon dispersion from given force constants (7 atoms): 2 s on 4 vCPUs (AMD EPYC).", "Together these used 3.4 vCPU-hours."]}}